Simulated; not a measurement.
{"formula": "MgO", "crystal": "MgO", "space_group": "Fm-3m", "property": "how much a point defect lowers the lattice thermal conductivity", "of": {"defect": "C on O's site", "site": "4b (0.5, 0.5, 0.5)", "charge": 0, "unpaired_electrons": 2, "guest's_distance_from_that_site_in_r²SCAN_Å": 0.0, "masses_amu": {"C": 12.0, "O": 16.0}, "1e20_per_cm3_as_percent_of_the_atoms": 0.092}, "series": ["Defects on O's site in MgO, at a charge of 0, as scatterers of heat", "C on O's site in MgO, at each charge, as a scatterer of heat", "C on O's site in different crystals, at a charge of 0, as a scatterer of heat"], "method": {"programs": "VASP 6.6.1 for the forces, phono3py 4.13 for three-phonon scattering and the Boltzmann equation, FourPhonon 1.3 for four-phonon scattering, and our own scripts for the sum over the three lowest branches, isotope scattering (by Tamura's formula), relaxations, force constants and T-matrix", "steps": ["The defect's spin and starting structure were taken from a separate search of ours in VASP, among several structures. By that search's energies in r²SCAN, set against HSE06's band edges, this is its stable charge for Fermi levels from 2.63 to 3.88 eV above the valence-band top, in a gap of 6.54 eV.", "It was relaxed in r²SCAN in supercells of 64 and 216 sites, and from r²SCAN's structure in HSE06 and in PBEsol in 64, each at that method's own lattice constants, with its spin held. Since one k-point can distort a defect in the small supercell, r²SCAN relaxed it there with 4 symmetric ones, and the force that one alone then leaves was taken out of the other two methods' relaxations. Its distances and stretching constants are given for the large supercell in r²SCAN, and for the small one in the other two. ", "In each of those, force constants were calculated for the guest and its first neighbours, and for any far-moved or spin-bearing atoms and their neighbours, by moves of ±0.02 Å, with symmetry used for equivalent atoms. In r²SCAN's small supercell that was done for the nearest 19 atoms, out to about the second neighbours, and every method takes the outer ones' part from there. HSE06 and PBEsol take the change from the small supercell to the large one from r²SCAN. Further out, to about 8 Å, the change in the force constants comes from the defect's strain and the pure crystal's third-order constants.", "Each phonon's rate of scattering is the T-matrix's, which holds to all orders for one defect in an endless crystal (after Mingo and others, 2010). It's averaged over the defect's orientations, multiplied by the concentration, and added to the phonon's other rates. A rate that is given for a frequency is a weighted mean over the phonons within about 12% of it, each scaled to it as the fourth power (or within about 20% and as the square, for the pure crystal's). So near a sharp resonance it can be far from the rate at that very frequency. Mass and bonds interfere, so their separate parts don't add up to the whole. A resonance here is a frequency at which one scattering channel's phase shift rises through an odd multiple of π/2, where that channel scatters as strongly as it can. It may be sharp or very broad, and is counted only if the shift goes on by at least 0.1π before it falls back. The shifts are found with the crystal's spectrum smoothed over about 0.2% of its highest frequency, so a resonance that needs a sharper feature of that spectrum, such as a flat band's edge, isn't counted. In 200 tests on coarser grids of frequencies and wavevectors, 96% gave the same result within 3%. In the others the lowest resonance moved by up to 60%, or was found on only one grid.", "The pure crystal was relaxed in each method, at 0 K and with no thermal expansion. HSE06's was relaxed in r²SCAN with the hybrid's change in the forces and stress added, as found in a supercell of 64 atoms.", "Its harmonic force constants come from moving each atom by ±0.02 Å, in r²SCAN in a supercell of 216 atoms. HSE06's and PBEsol's are those, plus the method's own difference from r²SCAN in 64 atoms. Each supercell has one k-point, away from Γ, and a cutoff of 420 eV. The dipoles' long-range part has VASP's Born charges in PBEsol, and the electronic permittivity in r²SCAN from our DFT code. It's multiplied by 1.01 in HSE06 and 0.92 in PBEsol, as fitted to their distant force constants.", "Its third- and fourth-order constants were fitted to the forces in small, randomly shaken supercells, in r²SCAN and in PBEsol. HSE06 has no fit of its own. It takes r²SCAN's, with the third order multiplied by 0.98, the ratio of the two methods' cubic forces in one shaken supercell.", "The conductivity is the lattice's alone, with three-phonon, four-phonon and natural isotope scattering, and is a mean over directions unless one is named. Relaxation times were summed over a mesh of 29,791 wavevectors, except in the three lowest branches, which our own script summed over 6,000 distinct ones that crowd towards Γ. There the three- and four-phonon rates are interpolated, with the three-phonon ones near Γ calculated on meshes two and four times as fine. For longer waves than were calculated, both are taken to fall as the square of the frequency. What the full solution of the Boltzmann equation adds to the relaxation times' result was taken from a mesh of 9,261 wavevectors, and the tunnelling between branches was added."], "known_error": "This method missed our pass mark against measurements at 300 K. For 11 impurities that give few free carriers, r²SCAN's added thermal resistivity is typically off by a factor of 1.6, either way, where the mark was 1.5. The worst three are off by 2.5 to 3, and the conductivity itself typically by 22%. Of 21 pairs of their samples that differ clearly, 15 are in the right order. A twelfth impurity gave no result. No oxide is in that check. The change in the force constants is cut off beyond the nearest atoms, in every method alike. Against r²SCAN's own forces for a frozen sound wave, on ten dopants, that put the bonds' part of the scattering off by about 10% in the middle of the acoustic band, and by a typical factor of 1.5 (2.7 at worst) at the lowest frequencies tested, either way. Against published calculations of 12 defects, r²SCAN's added resistivity is within 40% for nine. For three shallow dopants it's about two to four times smaller than theirs, which we haven't explained."}, "results": {"r²SCAN": {"mean_conductivity_at_300_K_W_per_m_K": {"pure": 50.4, "1e17 per cm³": 50.3, "1e18 per cm³": 50.2, "1e19 per cm³": 49.2, "1e20 per cm³": 41.8, "1e21 per cm³": 22.1}, "defects_per_cm3_that_lower_it_by": {"a tenth": 5.1e+19, "half": 7.1e+20}, "with_1e20_defects_per_cm3": {"fall_at_300_K_percent": 17, "added_thermal_resistivity_at_300_K_m_K_per_kW": 4.1, "conductivity_at_300_K_with_part_of_the_scattering_W_per_m_K": {"the change of mass alone": 50.1, "the change of the bonds alone": 41.8}, "other_conductivities_W_per_m_K": {"at 200 K": {"pure": 81.8, "with_defects": 61.7}, "at 400 K": {"pure": 36.0, "with_defects": 31.5}, "at 600 K": {"pure": 22.3, "with_defects": 20.5}, "with boundaries that limit free paths to 20 nm, at 300 K": {"pure": 19.7, "with_defects": 17.5}, "with boundaries that limit free paths to 100 nm, at 300 K": {"pure": 32.9, "with_defects": 27.6}, "with boundaries that limit free paths to 1000 nm, at 300 K": {"pure": 44.2, "with_defects": 36.3}}, "below_which_half_of_the_heat_is_carried_by_relaxation_times_at_300_K": {"frequency_THz": {"pure": 6.9}, "free_path_nm": {"pure": 33}}, "mean_scattering_rates_of_phonons_at_300_K_per_ns": {"2 THz": {"by_the_defects": 0.4, "by_their_mass_alone": 0.0022, "by_their_bonds_alone": 0.4, "in_the_pure_crystal": 55}, "3 THz": {"by_the_defects": 2.3, "by_their_mass_alone": 0.01, "by_their_bonds_alone": 2.2, "in_the_pure_crystal": 140}, "4 THz": {"by_the_defects": 8.1, "by_their_mass_alone": 0.03, "by_their_bonds_alone": 8.0, "in_the_pure_crystal": 300}, "6 THz": {"by_the_defects": 45, "by_their_mass_alone": 0.12, "by_their_bonds_alone": 45, "in_the_pure_crystal": 330}, "8 THz": {"by_the_defects": 74, "by_their_mass_alone": 0.18, "by_their_bonds_alone": 77, "in_the_pure_crystal": 370}, "12 THz": {"by_the_defects": 110, "by_their_mass_alone": 8.1, "by_their_bonds_alone": 110, "in_the_pure_crystal": 540}}}, "lowest_resonance": {"frequency_THz": 14}, "the_guest's_neighbours": [{"to": "6 Mg", "distance_Å": 2.17, "stretching_constant_eV_per_Å2": 4.4}], "O's_neighbours_in_the_pure_crystal": [{"to": "6 Mg", "distance_Å": 2.1, "stretching_constant_eV_per_Å2": 1.4}], "principal_stiffnesses_against_moving_that_atom_alone_eV_per_Å2": {"C": [14.0, 14.0, 16.4], "O in the pure crystal": [12.7, 12.7, 12.7]}}, "HSE06": {"mean_conductivity_at_300_K_W_per_m_K": {"pure": 51.2, "1e17 per cm³": 51.2, "1e18 per cm³": 51.1, "1e19 per cm³": 50.1, "1e20 per cm³": 42.7, "1e21 per cm³": 22.8}, "defects_per_cm3_that_lower_it_by": {"a tenth": 5.2e+19, "half": 7.3e+20}, "with_1e20_defects_per_cm3": {"fall_at_300_K_percent": 17, "added_thermal_resistivity_at_300_K_m_K_per_kW": 3.9, "conductivity_at_300_K_with_part_of_the_scattering_W_per_m_K": {"the change of mass alone": 51.0, "the change of the bonds alone": 42.7}, "other_conductivities_W_per_m_K": {"at 200 K": {"pure": 83.3, "with_defects": 63.1}, "at 400 K": {"pure": 36.7, "with_defects": 32.2}, "at 600 K": {"pure": 22.6, "with_defects": 20.9}, "with boundaries that limit free paths to 20 nm, at 300 K": {"pure": 19.8, "with_defects": 17.6}, "with boundaries that limit free paths to 100 nm, at 300 K": {"pure": 33.2, "with_defects": 27.9}, "with boundaries that limit free paths to 1000 nm, at 300 K": {"pure": 44.8, "with_defects": 36.9}}, "below_which_half_of_the_heat_is_carried_by_relaxation_times_at_300_K": {"frequency_THz": {"pure": 6.8}, "free_path_nm": {"pure": 34}}, "mean_scattering_rates_of_phonons_at_300_K_per_ns": {"2 THz": {"by_the_defects": 0.4, "by_their_mass_alone": 0.0022, "by_their_bonds_alone": 0.4, "in_the_pure_crystal": 53}, "3 THz": {"by_the_defects": 2.2, "by_their_mass_alone": 0.011, "by_their_bonds_alone": 2.2, "in_the_pure_crystal": 130}, "4 THz": {"by_the_defects": 7.8, "by_their_mass_alone": 0.031, "by_their_bonds_alone": 7.7, "in_the_pure_crystal": 290}, "6 THz": {"by_the_defects": 43, "by_their_mass_alone": 0.12, "by_their_bonds_alone": 43, "in_the_pure_crystal": 330}, "8 THz": {"by_the_defects": 89, "by_their_mass_alone": 0.18, "by_their_bonds_alone": 92, "in_the_pure_crystal": 370}, "12 THz": {"by_the_defects": 120, "by_their_mass_alone": 8.1, "by_their_bonds_alone": 120, "in_the_pure_crystal": 540}}}, "lowest_resonance": {"frequency_THz": 14}, "the_guest's_neighbours": [{"to": "6 Mg", "distance_Å": 2.17, "stretching_constant_eV_per_Å2": 4.2}], "O's_neighbours_in_the_pure_crystal": [{"to": "6 Mg", "distance_Å": 2.1, "stretching_constant_eV_per_Å2": 1.3}], "principal_stiffnesses_against_moving_that_atom_alone_eV_per_Å2": {"C": [13.4, 13.4, 15.9], "O in the pure crystal": [12.8, 12.8, 12.8]}}, "PBEsol": {"mean_conductivity_at_300_K_W_per_m_K": {"pure": 50.5, "1e17 per cm³": 50.5, "1e18 per cm³": 50.4, "1e19 per cm³": 49.2, "1e20 per cm³": 40.8, "1e21 per cm³": 20.5}, "defects_per_cm3_that_lower_it_by": {"a tenth": 4.3e+19, "half": 5.9e+20}, "with_1e20_defects_per_cm3": {"fall_at_300_K_percent": 19, "added_thermal_resistivity_at_300_K_m_K_per_kW": 4.7, "conductivity_at_300_K_with_part_of_the_scattering_W_per_m_K": {"the change of mass alone": 50.3, "the change of the bonds alone": 40.8}, "other_conductivities_W_per_m_K": {"at 200 K": {"pure": 81.1, "with_defects": 59.0}, "at 400 K": {"pure": 36.2, "with_defects": 31.0}, "at 600 K": {"pure": 22.3, "with_defects": 20.2}, "with boundaries that limit free paths to 20 nm, at 300 K": {"pure": 20.0, "with_defects": 17.5}, "with boundaries that limit free paths to 100 nm, at 300 K": {"pure": 33.5, "with_defects": 27.5}, "with boundaries that limit free paths to 1000 nm, at 300 K": {"pure": 44.8, "with_defects": 35.8}}, "below_which_half_of_the_heat_is_carried_by_relaxation_times_at_300_K": {"frequency_THz": {"pure": 6.9}, "free_path_nm": {"pure": 30}}, "mean_scattering_rates_of_phonons_at_300_K_per_ns": {"2 THz": {"by_the_defects": 0.55, "by_their_mass_alone": 0.0024, "by_their_bonds_alone": 0.55, "in_the_pure_crystal": 55}, "3 THz": {"by_the_defects": 3.0, "by_their_mass_alone": 0.011, "by_their_bonds_alone": 3.0, "in_the_pure_crystal": 150}, "4 THz": {"by_the_defects": 11, "by_their_mass_alone": 0.034, "by_their_bonds_alone": 11, "in_the_pure_crystal": 290}, "6 THz": {"by_the_defects": 56, "by_their_mass_alone": 0.14, "by_their_bonds_alone": 57, "in_the_pure_crystal": 310}, "8 THz": {"by_the_defects": 91, "by_their_mass_alone": 0.2, "by_their_bonds_alone": 95, "in_the_pure_crystal": 350}, "12 THz": {"by_the_defects": 120, "by_their_mass_alone": 9.5, "by_their_bonds_alone": 120, "in_the_pure_crystal": 550}}}, "lowest_resonance": {"frequency_THz": 11}, "the_guest's_neighbours": [{"to": "6 Mg", "distance_Å": 2.17, "stretching_constant_eV_per_Å2": 4.2}], "O's_neighbours_in_the_pure_crystal": [{"to": "6 Mg", "distance_Å": 2.1, "stretching_constant_eV_per_Å2": 1.3}], "principal_stiffnesses_against_moving_that_atom_alone_eV_per_Å2": {"C": [12.7, 12.7, 15.1], "O in the pure crystal": [11.9, 11.9, 11.9]}}}, "agreement": "At 300 K, 1e20 of these defects per cm³ lower the mean conductivity by 17% in r²SCAN, 17% in HSE06 and 19% in PBEsol. So the methods roughly agree on the added resistivity, whose largest value is 1.20 times the smallest. Beside that of the O that it replaces, the guest's mean stiffness is 16% higher in r²SCAN, 11% higher in HSE06 and 13% higher in PBEsol. In every method the change of the bonds alone scatters more than that of mass. The lowest resonance is at 14 THz in r²SCAN, 14 THz in HSE06 and 11 THz in PBEsol.", "structure": {"host": {"cell_in_Å": {"r²SCAN": {"a": 4.193}, "HSE06": {"a": 4.197}, "PBEsol": {"a": 4.208}}, "sites_in_r²SCAN": [["Mg", "4a", 0.0, 0.0, 0.0], ["O", "4b", 0.5, 0.5, 0.5]], "starting_structure": "a measured one from the Crystallography Open Database"}, "the_guest's_place_in_r²SCAN_as_fractions_of_the_cell": [0.5, 0.5, 0.5], "nearby_atoms_in_r²SCAN_in_Å_from_the_guest_with_x_along_a_and_y_in_the_plane_of_a_and_b": [["C", 0.0, 0.0, 0.0], ["Mg", 0.03, -0.03, -2.17], ["Mg", 0.03, -2.17, -0.03], ["Mg", 2.17, -0.03, -0.03], ["Mg", -0.03, 0.03, 2.17], ["Mg", -2.17, 0.03, 0.03], ["Mg", -0.03, 2.17, 0.03], ["O", 2.1, 2.1, 0.0], ["O", -2.09, -2.1, 0.0], ["O", -2.09, 0.0, -2.1], ["O", 0.0, 2.1, -2.1], ["O", 2.1, 0.0, 2.09], ["O", 0.0, -2.1, 2.09], ["O", 2.14, -2.14, -0.01], ["O", 0.01, -2.14, -2.14], ["O", 2.14, -0.01, -2.14], ["O", -2.14, 2.14, 0.01], ["O", -2.14, 0.01, 2.14], ["O", -0.01, 2.14, 2.14]]}, "notes": {"on all the methods": ["These values are for this defect alone, spread at random, with no clusters or precipitates. The higher concentrations may be far more than the crystal can dissolve.", "Scattering by the defect's spin, or by its hopping between equivalent distortions, is left out.", "Spin–orbit coupling is left out.", "In r²SCAN, the added resistivity at 1e20 per cm³ changes by 0.77% without the finest mesh of wavevectors, by relaxation times, and by 16% if the second neighbours' own force constants come from the strain alone. So the change in the bonds reaches far, and some of it probably lies beyond the atoms that were moved.", "The pure crystal's own force constants and scattering rates were calculated once beforehand, in 138 core-hours, which the runs below leave out."], "on PBEsol": ["Left free, it lost some of the symmetry of r²SCAN's structure in the small supercell, but gained under 1 meV by that. The single k-point lacks that symmetry too and is the likely cause, so it was relaxed again with the symmetry held, and that is the structure used."]}, "run_times": ["r²SCAN relaxation in VASP, 2 runs (64 to 216 atoms): 432 to 1,551 s each on 32 vCPUs (AMD EPYC).", "r²SCAN relaxation in VASP (64 atoms): 173 s on 16 vCPUs (Intel Xeon).", "r²SCAN force constants in VASP (64 atoms): 1,554 s on 16 vCPUs (AMD EPYC).", "the change in the force constants, and the supercell's stability, 4 runs: 1 to 3 s each on 4 vCPUs (AMD EPYC, Intel Xeon).", "r²SCAN force constants in VASP, 2 runs (216 atoms): 2,950 to 4,080 s each on 32 vCPUs (AMD EPYC).", "the T-matrix, and the Boltzmann equation in phono3py, 3 runs: 263 to 313 s each on 16 vCPUs (Intel Xeon).", "the scattering's phase shifts, for any resonances, 3 runs: 68 to 76 s each on 16 vCPUs (AMD EPYC).", "HSE06 relaxation in VASP (64 atoms): 317 s on 16 vCPUs (AMD EPYC).", "HSE06 single point, with the orbitals' phases, in VASP (64 atoms): 217 s on 16 vCPUs (AMD EPYC).", "HSE06 force constants in VASP (64 atoms): 1,919 s on 16 vCPUs (AMD EPYC).", "PBEsol relaxation in VASP, 2 runs (64 atoms): 98 to 246 s each on 16 vCPUs (AMD EPYC).", "PBEsol force constants in VASP (64 atoms): 440 s on 16 vCPUs (AMD EPYC)."]}